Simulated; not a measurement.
{"formula": "NbPd7", "space_group": "I4/mmm", "property": "electric field gradients and quadrupole couplings", "method": {"name": "r²SCAN", "program": "our DFT code", "known_error": "In our tests on 74 crystals, 83 quadrupole couplings of various elements lay typically 10% from the measured ones, and within 25% four times in five, though small ones can be far off."}, "notes": ["The gradients are for atoms at rest. Vzz is the tensor's principal value of largest size. A coupling is the size of eQVzz/h, for the isotope's tabulated quadrupole moment Q (Stone, IAEA, INDC(NDS)-0833, 2021). A site's number counts its element's sites in the structure's order."], "caution": "Some of these results are doubtful; see the notes after them.", "values": {"sites": {"Nb": {"Vzz_1e21_V_per_m2": -1.2, "asymmetry": 0.0, "Vzz_axis": "along c", "isotope": "93Nb", "quadrupole_coupling_size_MHz": 9.26, "highest_NQR_line_MHz": 1.54}, "Pd1": {"Vzz_1e21_V_per_m2": -8.61, "asymmetry": 0.0, "isotope": "105Pd", "quadrupole_coupling_size_MHz": 137, "highest_NQR_line_MHz": 41.2}, "Pd2": {"Vzz_1e21_V_per_m2": -0.53, "asymmetry": 0.0, "isotope": "105Pd", "quadrupole_coupling_size_MHz": 8.42, "highest_NQR_line_MHz": 2.52}, "Pd3": {"Vzz_1e21_V_per_m2": -6.1, "asymmetry": 0.02, "isotope": "105Pd", "quadrupole_coupling_size_MHz": 97.3, "highest_NQR_line_MHz": 29.2}}}, "structure": {"cell": {"a": 3.952, "c": 15.49}, "sites": [["Nb", "2a", 0, 0, 0], ["Pd", "2b", 0, 0, 0.5], ["Pd", "4e", 0, 0, 0.2516], ["Pd", "8g", 0, 0.5, 0.1213]], "relaxed_in": "r²SCAN", "starting_structure": "a calculated one from the Alexandria database"}, "ground_state": {"method": "r²SCAN", "program": "our DFT code", "energy_above_hull_meV_per_atom": 22, "magnetic_order": "none"}, "notes_on_the_results": {"notes": ["By Löwdin's projections, Nb's d orbitals hold 3.94 electrons, and dxy + dx²−y² − (dxz + dyz)/2 − dz² is −0.04, with z along the axis of Vzz. These counts move charge from anions to cations, so they compare only between sites with like neighbours, and to about 0.03 electron. A positive imbalance makes Vzz more positive, but uneven p orbitals, which aren't counted, often outweigh it.", "The gradient at Pd1, Pd2 and Pd3 is what is left of large parts that cancel. In our repeats of gradients over 0.3 × 10²¹ V/m² that passed our other checks, our DFT code's and VASP's sizes differed by over a quarter at 3 of 36 sites of Pd and 12 of 55 of Pt.", "At Pd1, Pd2 and Pd3, a coarser mesh of k-points may change the gradient by up to a quarter, or by 0.04 × 10²¹ V/m² where it is small."]}, "run_times": {"this_property": ["Our DFT code, r²SCAN single point with electric field gradients (8 atoms, 3,456 k-points): 20 s on 16 vCPUs (AMD EPYC).", "Our DFT code, r²SCAN single point with electric field gradients (8 atoms, 1,728 k-points): 33 s on 4 vCPUs (AMD EPYC).", "Our DFT code, r²SCAN single point (8 atoms, 800 k-points): 24 s on 4 vCPUs (AMD EPYC).", "Together these used 9.1 vCPU-minutes."]}}